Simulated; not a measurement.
{"formula": "Li3OsH7", "space_group": "Cm", "property": "effective masses", "method": {"name": "r²SCAN without spin–orbit coupling or phonons, as the bare bands' conductivity masses, averaged over each edge's carriers at 300 K", "program": "The DFT code and BoltzTraP2 26.3.1"}, "notes": ["A carrier's mass is the harmonic mean over directions.", "The distance to the next band is the least at one k-point, among the states within 0.1 eV of the edge.", "Spin–orbit coupling on its heavy atoms can change the masses markedly.", "Values are capped at 50 mₑ. A heavier mass is only rough, and the interpolation's noise can make it far too light.", "Coordinates of k are in the reciprocal axes of the conventional cell.", "The remaining notes are on the crystal's structure and ground state.", "The gap in r²SCAN is typically 20 to 30% too narrow, by our tests.", "With spin–orbit coupling a gap in r²SCAN is usually too narrow, so it needn't be nearer the real one than the gap without."], "caution": "Some of these results are doubtful; see the notes after them.", "structure": {"cell": {"a": 6.788, "b": 6.835, "c": 4.923, "beta": 131.02}, "sites": [["Li", "2a", 0, 0, 0], ["Li", "4b", -0.0035, 0.2794, 0.5349], ["Os", "2a", 0.5377, 0, 0.0823], ["H", "2a", 0.3581, 0, 0.2096], ["H", "2a", 0.6983, 0, 0.9285], ["H", "2a", 0.8355, 0, 0.4961], ["H", "4b", 0.108, 0.2669, 0.2089], ["H", "4b", 0.3162, 0.1377, 0.7325]], "relaxed_in": "r²SCAN", "starting_structure": "a calculated one from the Alexandria database"}, "values": {"electron_mass_mₑ": 1.6, "electron_masses_by_direction_mₑ": {"along b": 0.76, "at 5° from [10−1]": 3.3, "at 18° from [101]": 4.8}, "electron_density_of_states_mass_mₑ": 3.7, "effective_density_of_conduction_states_at_300_K_per_cm3": 1.8e+20, "conduction_bottom_at": "near k = (0.94, 0, −0.59)", "distance_to_the_next_conduction_band_eV": 0.93, "hole_mass_mₑ": 6.4, "hole_masses_by_direction_mₑ": {"along a": 3.5, "along b": 6.0, "normal to the ab plane": "over 50"}, "hole_density_of_states_mass_mₑ": 13, "effective_density_of_valence_states_at_300_K_per_cm3": 1.2e+21, "valence_top_at": "zone-boundary point k = (1, 0, −0.5)", "distance_to_the_next_valence_band_eV": 0.06}, "ground_state": {"method": "r²SCAN", "program": "dft", "energy_above_hull_meV_per_atom": 40, "magnetic_order": "none"}, "notes_on_the_results": {"notes": ["The valence band comes within 0.02 eV of its top at a point near k = (0.94, 0, −0.59) too.", "Holes, whose edge lies at the zone-boundary point k = (1, 0, −0.5): 3.49 mₑ along a, 5.95 along b and 88 normal to the ab plane, with a harmonic mean of 6.43. Their band comes within 0.02 eV of that edge at a point near k = (0.94, 0, −0.59), where the gap counts as direct. Their density-of-states mass, with all bands and valleys, is 13.0 mₑ. At the edge's own wavevector, the next band lies 0.20 eV lower. Among the states within 0.1 eV of the edge, that vertical distance falls to about 0.06 eV.", "The remaining notes are on the crystal's structure and ground state.", "The crystal lies 40 meV per atom above another structure of this formula, one built by analogy with a form of Na₃OsH₇, in space group P4_2/mnm."], "on_the_method": {"known_error": "We have no test on bands as narrow as its holes', whose masses depend strongly on the functional, and whose real carriers often hop as small polarons."}}, "run_times": {"this_property": ["r²SCAN single point with band energies, 2 runs (11 atoms, 5×5×5 k-mesh): 6 s (bands at 2 k-points) and 15 s (bands at 165 k-points) on 4 vCPUs (AMD EPYC).", "r²SCAN single point with band energies, 4 runs (11 atoms, 5×5×5 k-mesh): from 5 s (bands at 256 k-points) to 7 s (bands at 320 k-points) on 16 vCPUs (AMD EPYC), summing to 24 s.", "BoltzTraP2, band interpolation and Boltzmann transport (11 atoms, 3 bands, 678 irreducible k-points): 15 s on 4 vCPUs (AMD EPYC).", "Together these used 8.8 vCPU-minutes."]}}